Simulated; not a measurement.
{"what": "The least recoil energy that knocks Mo off a surface, as in sputtering and in the ion step of plasma atomic layer etching", "surface": "bare Mo(100), then modified (added N: 8 in the cell, or 10.1 per nm²)", "kick": "It's given to the Mo atom, along the outward normal.", "series": "Other records change the material, its ending, the modifier, its coverage, the kicked atoms or the angle.", "method": "Born–Oppenheimer molecular dynamics in plane-wave PAW DFT, with r²SCAN in VASP, a cutoff of 400 eV and no dipole correction. It has a shifted 2×2 mesh, Gaussian smearing of 0.2 eV, whose free energy it follows, and the PAW files Mo and N.", "search": "The kicked atoms are given one common velocity, and the rest start still, at 0 K. Velocity Verlet moves them on VASP's forces, with no thermostat and a time step that keeps each move under about 0.1 Å. As bonds stretch, the electrons are solved again from spin-polarised starts, and a lower state is taken. A trial near the threshold then goes back to about where that state became the lower. The energy that it still gains is added to the outward motion of the kicked atoms and their ligands. A trial ends once the leading atom has turned back, or has come clear, with whatever it carries, by 2.5 Å more than the covalent radii's sum and at least 4 Å, or by 0.8 Å less once it's over the whole slab and pulled by under 0.2 eV/Å. One that does neither in 1.6 ps or 700 steps, or that nears the slab's next image, counts as not leaving. One that is clear counts as leaving if it has energy to spare. That is its kinetic energy along the normal, less the binding that remains and the numerical drift of the total energy, of which a hot molecule, or one with atoms that weren't kicked, is charged only its rise's share. The binding comes from the slab and the fragment calculated apart, each neutral and as it stands. Kicks are tried until one that takes it off and one that doesn't lie within 6%. That assumes that a stronger kick never does less, which can fail where the atom runs into others or can take them with it. Where that seemed likely, a weaker kick was tried too.", "limits": "This is one site and one direction, and counts only the first flight. What leaves is taken to be neutral, and the electrons stay in their lowest state that was found. Their total spin is free to change, which a real flight may be too quick for, and would then cost more. There are no vibrations, which would spread the threshold, and no spin–orbit coupling, which would lower it for a heavy open-shell atom. It isn't the ion energy at which sputtering begins, since an ion passes on only part of its energy, and that has to be turned outwards.", "check_against_measurements": "Three thresholds in r²SCAN were checked against electron-beam damage. A threshold's largest part is the energy to free an atom, which was checked by 24 elements' cohesive energies, without zero-point or spin–orbit terms. In r²SCAN those are a mean of 0.36 eV (6%) off, and the differences between elements 0.51 eV (25%), of which 94% have the right sign. The three thresholds meet the marks that were set beforehand, but those differences miss theirs, of 20%, so a comparison between elemental solids is rough. Mo's own cohesive energy is 5.70 eV, 16.5% under the measured one (Kittel, 2005). Its bonds to other elements weren't checked.", "slab": "Mo₅₆N₈, over 79 Å². The slab was cut from the bulk crystal, with 7 atomic layers. The lowest 2 are held at the bulk's places. The modified layer is the lowest, in r²SCAN+rVV10 in our DFT code, of those that learned potentials proposed after 14,137 trial structures. A plasma leaves a layer that is less ordered, and often thicker. Its lattice is r²SCAN+rVV10's, from our DFT code. Its free atoms were relaxed in r²SCAN in VASP, to a largest force of 0.02 eV/Å.", "threshold_in_r²SCAN": {"eV": 7.4, "between_eV": [7.236, 7.634], "found": "where the spare energy vanishes, by interpolation", "the_Mo_leaves_just_above_it_as": "Mo", "ratio_to_the_frozen_removal_energy": 0.97}, "the_kicked_atoms": {"about": "In r²SCAN, before the kick. Bonds are judged by distance, up to 1.25 times the covalent radii's sum, but none is counted between a compound's cations, and only one for an H on a non-metal. Bader's charges scatter by about 0.1 e between like atoms.", "kicked_mass_Da": 96.0, "depth_of_the_Mo_under_the_highest_atom_Å": 0.25, "bonds_to_the_rest_Å": {"Mo–Mo": [2.7, 2.76, 2.76, 2.97, 2.97, 3.17, 3.18, 3.31, 3.59], "Mo–N": [2.2, 2.2, 2.29, 2.29]}, "Bader_charges_e": {"the_kicked_Mo": 0.98, "mean_of_the_atoms_that_hold_it": {"Mo": 0.57, "N": -1.32}}}, "frozen_removal_energy": {"about": "The energy to take the kicked atoms far away with every atom frozen, theirs and the slab's, as single points on the r²SCAN structure. The slab and the free atoms are each neutral, and each the lowest that a few starting spins led to. The other methods start from r²SCAN's electronic states, and only rVV10 has long-range dispersion. Nothing relaxes, so it's more than a desorption energy.", "eV": {"r²SCAN": 7.6, "r²SCAN+rVV10": 8.02, "PBEsol": 9.31, "RPBE": 7.22}, "the_methods": "agree that it costs energy", "spread_eV": 2.1, "spread_%_of_r²SCAN's": 27.6, "moments_in_r²SCAN_μB": {"free Mo": 6, "the slab that is left": 0.0}}, "trials_in_r²SCAN": [{"kick_eV": 7.236, "outcome": "Mo comes clear, but would fall back", "after_fs": 391, "steps_calculated": 147, "highest_rise_Å": 4.2, "kinetic_energy_along_the_normal_eV": 0.03, "binding_that_remains_eV": 0.18, "spare_eV": -0.16, "drift_of_the_total_energy_%_of_the_kick": 0.2}, {"kick_eV": 7.634, "outcome": "Mo leaves", "after_fs": 236, "steps_calculated": 92, "highest_rise_Å": 4.08, "kinetic_energy_along_the_normal_eV": 0.39, "binding_that_remains_eV": 0.16, "spare_eV": 0.23, "gained_by_changes_of_spin_state_eV": 0.03, "drift_of_the_total_energy_%_of_the_kick": 0.0}, {"kick_eV": 10.94, "outcome": "Mo leaves", "after_fs": 127, "steps_calculated": 50, "highest_rise_Å": 4.16, "kinetic_energy_along_the_normal_eV": 3.51, "binding_that_remains_eV": 0.14, "spare_eV": 3.49, "gained_by_changes_of_spin_state_eV": 0.85, "drift_of_the_total_energy_%_of_the_kick": -1.0}], "the_slowest_flight_that_left": {"about": "In r²SCAN, after the kick of 7.634 eV. The rise, the kinetic energy and the pull are along the normal, for the centre of mass of the kicked atoms with any ligands that hung on them, less any that have broken away. Their moment is that within the PAW spheres, which hold only part of it.", "columns": ["fs", "rise_Å", "kinetic_energy_eV", "the_cell's_potential_energy_eV", "pull_back_eV_per_Å", "moment_μB"], "rows": [[14.73, 0.56, 6.42, 1.18, 3.02, 2.0], [27.81, 1.0, 5.08, 2.47, 3.29, 2.88], [47.46, 1.56, 3.08, 4.34, 3.24, 3.66], [69.92, 2.05, 1.84, 5.43, 1.88, 4.18], [97.99, 2.53, 1.17, 5.93, 1.01, 4.4], [131.67, 3.0, 0.8, 6.48, 0.62, 4.49], [176.58, 3.52, 0.54, 6.66, 0.38, 4.54], [227.11, 4.0, 0.4, 6.9, 0.21, 4.56]], "hardest_pull_eV_per_Å": 3.78, "at_a_rise_of_Å": 1.34, "as_Mo_comes_clear": {"angle_from_the_normal_deg": 10, "kinetic_energy_of_its_sideways_motion_eV": 0.01, "kinetic_energy_of_the_slab_eV": 0.38, "largest_move_of_an_atom_of_the_slab_Å": 0.22}}, "least_energy_of_a_particle_that_could_give_the_kick": {"about": "By the kinematics of one elastic head-on collision, from the r²SCAN threshold. They hold only for one direct hit from behind the atom, as by an electron that has crossed a thin foil, and aren't thresholds for a plasma's ions.", "an_ion_eV": {"He": 48.1, "Ne": 12.9, "Ar": 8.91, "Kr": 7.43, "Xe": 7.58}, "an_electron_keV": 258.0}, "tests_of_the_method": {"The frozen removal energy in r²SCAN on a shifted 4×4 mesh": {"eV": 7.64, "difference_eV": 0.04, "difference_%": 0.5}}, "structure": {"about": "In Å, with atoms counted from 0.", "cell": [[8.893, 0.0, 0.0], [0.0, 8.893, 0.0], [0.0, 0.0, 23.8]], "symbols": ["Mo", "Mo", "Mo", "Mo", "Mo", "Mo", "Mo", "Mo", "Mo", "Mo", "Mo", "Mo", "Mo", "Mo", "Mo", "Mo", "Mo", "Mo", "Mo", "Mo", "Mo", "Mo", "Mo", "Mo", "Mo", "Mo", "Mo", "Mo", "Mo", "Mo", "Mo", "Mo", "Mo", "Mo", "Mo", "Mo", "N", "N", "N", "N", "Mo", "Mo", "Mo", "Mo", "Mo", "Mo", "Mo", "Mo", "Mo", "Mo", "Mo", "Mo", "Mo", "Mo", "Mo", "Mo", "Mo", "Mo", "Mo", "Mo", "N", "N", "N", "N"], "positions": [[0.0, 2.223, 2.0], [2.223, 4.446, 2.0], [0.0, 6.67, 2.0], [2.223, 0.0, 2.0], [4.446, 2.223, 2.0], [6.67, 4.446, 2.0], [4.446, 6.67, 2.0], [6.67, 0.0, 2.0], [0.0, 0.0, 3.572], [2.223, 2.223, 3.572], [0.0, 4.446, 3.572], [2.223, 6.67, 3.572], [4.446, 0.0, 3.572], [6.67, 2.223, 3.572], [4.446, 4.446, 3.572], [6.67, 6.67, 3.572], [0.002, 6.671, 5.15], [2.225, 0.001, 5.15], [0.002, 2.225, 5.15], [2.225, 4.448, 5.15], [-0.005, 4.448, 6.693], [2.225, 6.665, 6.693], [-0.005, 0.002, 6.693], [2.225, 2.218, 6.693], [0.002, 2.225, 8.29], [2.224, 4.447, 8.292], [0.002, 6.672, 8.29], [2.224, 0.001, 8.292], [0.003, -0.009, 9.792], [2.214, 2.226, 9.792], [0.002, 4.437, 9.791], [2.214, 6.672, 9.791], [-0.144, 6.525, 11.592], [2.392, 0.17, 11.594], [-0.144, 2.078, 11.592], [2.393, 4.615, 11.594], [0.048, 8.794, 11.841], [-2.322, 6.717, 11.842], [0.046, 4.347, 11.84], [2.124, -2.177, 11.84], [4.448, 11.118, 5.15], [6.671, 4.448, 5.15], [4.448, 6.671, 5.15], [6.671, 8.894, 5.15], [4.441, 8.894, 6.693], [6.671, 11.111, 6.693], [4.442, 4.448, 6.693], [6.671, 6.665, 6.693], [4.448, 6.671, 8.29], [6.67, 8.893, 8.292], [4.448, 11.118, 8.29], [6.67, 4.447, 8.292], [4.449, 4.437, 9.792], [6.66, 6.672, 9.792], [4.449, 8.883, 9.791], [6.66, 11.118, 9.791], [4.302, 10.971, 11.592], [6.838, 4.616, 11.594], [4.302, 6.525, 11.592], [6.839, 9.061, 11.594], [4.494, 13.24, 11.842], [2.124, 11.163, 11.841], [6.571, 2.269, 11.84], [4.492, 8.793, 11.84]], "held_atoms": [0, 1, 2, 3, 4, 5, 6, 7, 8, 9, 10, 11, 12, 13, 14, 15], "kicked_atoms": [32], "direction_of_the_kick": [0, 0, 1], "moves_of_over_0.2_Å_by_the_end_of_the_trial_at_7.634_eV": {"Mo 32": [-0.13, -0.13, 4.08], "N 60": [-0.17, -0.03, 0.12], "N 62": [-0.03, -0.17, 0.12]}}, "run_times": ["r²SCAN relaxation in VASP (64 atoms): 706 s on 32 vCPUs (AMD EPYC).", "single point in VASP (r²SCAN), 7 runs (63 to 64 atoms): 284 to 4,630 s each on 32 vCPUs (AMD EPYC, Intel Xeon).", "single points of a free atom or molecule in VASP, in several spin states (r²SCAN) (1 atoms): 260 s on 16 vCPUs (AMD EPYC).", "a leg of a r²SCAN trajectory in VASP, 14 runs (64 atoms): 2,438 to 9,385 s each on 32 vCPUs (AMD EPYC, Intel Xeon).", "single points in VASP (r²SCAN, r²SCAN+rVV10, PBEsol, RPBE), 2 runs (63 to 64 atoms): 329 to 407 s each on 32 vCPUs (AMD EPYC).", "single points of a free atom or molecule in VASP, in several spin states (r²SCAN, r²SCAN+rVV10, PBEsol, RPBE) (1 atoms): 277 s on 16 vCPUs (AMD EPYC).", "r²SCAN single point in VASP, with Bader's charges by critic2 (64 atoms): 176 s on 32 vCPUs (AMD EPYC)."]}